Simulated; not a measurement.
{"formula": "Ba2Pd4CuSn3", "space_group": "P-4m2", "property": "optical response and colour of a metal", "method": {"name": "r²SCAN", "program": "dft", "known_error": "In our tests on 21 metals, its reflectance near 633 nm missed the measured one by 4 percentage points in the median, but by 19 to 28 in copper, TiN and AuAl₂, and in an earlier test by 38 in VN."}, "notes": ["The spectrum is that of independent particles, without local fields or spin–orbit coupling. The free electrons' damping isn't calculated, but taken as 0.1 eV. The transitions between bands are smeared by 0.1 eV, and their lifetimes, which would smooth peaks and dips, are left out.", "A reflectance is a flat surface's at normal incidence, and the colour is that of its mirror reflection in daylight. They and ε are means over polarisations. The film is free-standing and has that mean ε, and the sunlight is AM1.5G. The sphere is far smaller than the wavelength, and a value for a range is a mean over photon energy.", "The lowest plasmon is taken as the first energy at which ε₁ rises through zero with an ε₂ under 2, or under 5 if that zero is sharp. The strongest peak of energy loss can lie far higher. Over 8 eV ε₁ often grazes zero, so the plasmon can be many eV wide, and another zero could have counted. Its energy hasn't been tested against measurement."], "structure": {"cell": {"a": 4.659, "c": 10.83}, "sites": [["Ba", "2g", 0, 0.5, 0.2567], ["Pd", "1a", 0, 0, 0], ["Pd", "1b", 0.5, 0.5, 0], ["Pd", "2g", 0, 0.5, 0.6229], ["Cu", "1c", 0.5, 0.5, 0.5], ["Sn", "1d", 0, 0, 0.5], ["Sn", "2g", 0, 0.5, 0.8775]], "relaxed_in": "r²SCAN", "starting_structure": "a calculated one from the Alexandria database"}, "values": {"unscreened_plasma_energy_of_free_electrons_eV": 4.37, "least_unscreened_plasma_energy_over_polarisations_eV": 3.01, "polarisation_of_plasmon_and_onset": "across c", "lowest_plasmon_eV": 11.18, "interband_onset_eV": null, "reflectance_percent": {"450 nm": 41, "550 nm": 52, "633 nm": 56, "650 nm": 58}, "permittivity_at_633_nm": {"ε1": -5.3, "ε2": 9.8}, "interband_ε2": {"0.5 eV": 74, "0.75 eV": 47, "1 eV": 23, "1.25 eV": 17, "1.5 eV": 13, "2 eV": 9.5, "3 eV": 7.3, "5 eV": 5.3}, "plasmonic_quality_−ε1/ε2_at_633_nm": 0.54, "colour_CIELAB": {"L*": 77, "a*": 0, "b*": 11, "C*": 11}, "sunlight_absorbed_by_an_opaque_piece_percent": 38, "daylight_through_a_10_nm_film_percent": 43, "width_of_hyperbolic_range_eV": 0.0, "absorption_of_a_small_sphere_in_water_um2_per_um3": {"400 to 700 nm": 30, "700 to 1350 nm": 7.0}, "mean_interband_ε2_from_800_to_2500_nm": 32}, "ground_state": {"method": "r²SCAN", "program": "dft", "energy_above_hull_meV_per_atom": 59, "magnetic_order": "none"}, "notes_on_the_results": {"notes": ["The free electrons' plasma energy is 4.37 eV (4.9 across c and 3.0 along c). The plasmon is given for light polarised across c, where the crystal conducts best. That polarisation's ε₁ first rises through zero at 3.99 eV, but with an ε₂ of 4.9 that is too damped to count as a plasmon. With such a loss a zero counts only if its width is under a fifth of its energy, and this one's width is more than that energy. The lowest zero that is sharp, or has little loss, is the plasmon at 11.18 eV.", "For light polarised across c, the ε₂ of the transitions between bands is already over 1 at 0.3 eV, the lowest energy that is looked at, so no onset is given. A clear window, in which it stays under 1 just above the plasmon, is looked for only where the plasmon lies under 5 eV.", "At 633 nm, depending on the polarisation, it reflects 54% across c and 62% along c, a contrast of 8 points.", "The absorption of a small sphere of it in water has no strong, clear peak between 0.5 and 5 eV, but rises to 66 μm² per μm³ by 5 eV. The sphere's plasmon needs ε₁ near −3.5 and a small ε₂.", "From 3.25 eV to 3.98 eV, ε₁ is negative for one polarisation and positive for another, and that is the widest of several such stretches. But to count as hyperbolic it has to be larger in size than ε₂ in both, and no such range is 0.05 eV wide. Within that stretch it comes nearest at 3.41 eV, where ε is −1.6 + 6.0i across c and 1.3 + 4.9i along c."]}, "run_times": {"this_property": ["r²SCAN single point with independent-particle optics (10 atoms, 256 k-points, 128-point k-mesh for the optics, 177 bands, k·p interpolation between the k-points): 3.2 min on 4 vCPUs (AMD EPYC)."]}}